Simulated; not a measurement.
{"formula": "GaAlCr2O6", "space_group": "R3", "property": "band gap and magnetic moments under pressure", "method": {"name": "r²SCAN+U (U = 1 eV on Cr), from cells of slightly less and more volume with the shape and atoms relaxed, at 0 K", "program": "dft", "known_error": "In our tests of r²SCAN on nine mostly stiff crystals without moments, the gap's dE/d ln V was on average 1.0 eV from the measured one and its dE/dP 7 meV per GPa, though a soft crystal's error per GPa can be many times that, and those tests say nothing of a magnet's slopes."}, "notes": ["The remaining notes are on the crystal's structure and ground state.", "In our tests on oxides, the gap in r²SCAN with a U missed measured ones by 0.5 eV on average, and was about as often too wide as too narrow.", "r²SCAN+U can choose the wrong magnetic order, or give one to a crystal that really has none."], "structure": {"cell": {"a": 4.944, "c": 13.372}, "sites": [["Ga", "3a", 0, 0, 0], ["Al", "3a", 0, 0, 0.4953], ["Cr", "3a", 0, 0, 0.2932], ["Cr", "3a", 0, 0, 0.796], ["O", "9b", 0.0318, 0.3501, 0.5588], ["O", "9b", 0.0386, 0.6726, 0.0618]], "relaxed_in": "r²SCAN+U (U = 1 eV on Cr)", "starting_structure": "a calculated one from the Alexandria database"}, "values": {"gap_slope_with_pressure_meV_per_GPa": 12.3, "gap_slope_with_log_volume_eV": -2.92, "least_direct_gap_slope_with_log_volume_eV": -3.01, "log_moment_slope_with_log_volume": 0.16, "hydrostatic_bulk_modulus_GPa": 238}, "ground_state": {"method": "r²SCAN+U", "program": "dft", "energy_above_hull_meV_per_atom": 20, "band_gap_eV": 3.1, "magnetic_order": "ferromagnetic"}, "notes_on_the_results": {"notes": ["With 2% less and more volume (steps of 0.02 in ln V), and the shape and atoms relaxed, in the same magnetic order, the pressure changes by +4.96 and −4.55 GPa, which is a bulk modulus of 238 GPa. Each 1% of volume changes a by 0.31% and c by 0.38%.", "The r²SCAN+U gap changes by +58 meV when squeezed and by −59 meV when stretched, so dE/d ln V is −2.92 eV and dE/dP is 12.3 meV per GPa.", "The least direct gap changes by +60 meV when squeezed and by −61 meV when stretched, so its dE/d ln V is −3.01 eV and its dE/dP is 12.7 meV per GPa.", "The integral of the spin density's size, which is 0.63 μB per atom, changes by −0.32% when squeezed and by +0.34% when stretched, so d ln m/d ln V is 0.16. The net moment doesn't change."]}, "run_times": {"this_property": ["r²SCAN+U relaxation in a fixed cell, 5 runs (10 atoms, 432 k-points, spin-polarised): from 11 s (1 step) to 24 s (5 steps) on 16 vCPUs (AMD EPYC), summing to 86 s.", "r²SCAN+U single point with band energies, 3 runs (10 atoms, 432 k-points, bands at 43 k-points, spin-polarised): 10 to 11 s each on 16 vCPUs (AMD EPYC), summing to 31 s.", "Together these used 31 vCPU-minutes."]}}